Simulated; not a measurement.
{"formula": "Hg3CdS4", "space_group": "I-42m", "property": "doping limits", "method": {"name": "r²SCAN+rVV10 supercells of the charged native defects, at one k-point, corrected for their size, and set against HSE06's band edges", "program": "VASP 6.6.1, with our DFT code for the band edges and the permittivity, and pydefect 0.10.1 for the correction", "known_error": "Where two crystals' limits differed by 0.75 eV or more, the one with the lower value had reached the higher measured carrier density in 26 of 26 p-type pairs, mostly against three oxides, and 36 of 47 n-type ones, and in wide gaps the limits can be too hopeful by 0.7 eV or more."}, "notes": ["A limit is the Fermi level at which the first of these native defects costs nothing, and says nothing of whether a dopant dissolves or is shallow.", "The remaining notes are on the crystal's structure and ground state.", "The ground state's two gaps alone don't show whether spin–orbit coupling has inverted the bands."], "caution": "The crystal's structure or ground state is in some doubt; see the notes after the results.", "values": {"host_band_gap_eV": 0.82, "p_type_limit_above_valence_band_eV": -0.08, "n_type_limit_below_conduction_band_eV": -0.78, "growth_for_these_limits": "the best for each doping"}, "structure": {"cell": {"a": 5.883, "c": 11.767}, "sites": [["Hg", "2a", 0, 0, 0], ["Hg", "4d", 0, 0.5, 0.25], ["Cd", "2b", 0, 0, 0.5], ["S", "8i", 0.2484, 0.2484, 0.3758]], "relaxed_in": "r²SCAN+rVV10", "starting_structure": "a calculated one from the Alexandria database"}, "ground_state": {"method": "r²SCAN+rVV10", "program": "our DFT code", "energy_above_hull_meV_per_atom": 35, "magnetic_order": "none"}, "notes_on_the_results": {"notes": ["The limits are from vacancies of Hg, Cd and S; interstitial Hg, Cd and S; the antisites S on Hg, S on Cd, Hg on S and Cd on S. Net charges are in brackets, with any spin. With its electrons paired, each is taken at its usual charges, or, if it has none, at growing charges of both signs, up to one that is too great for it, and beyond 4 only as far as its ions' full charges lead. Unpaired electrons are tried where one of those states has a level for them. A listed state needn't be the defect's stable one anywhere in the gap, and at a high charge may include carriers that the host traps beside it. The supercell has 48 atoms, and its images lie 11.0 Å apart. There, at one mean-value k-point, away from Γ, VASP relaxed 48 defect structures with PBEsol, and then, with r²SCAN+rVV10, each defect's best at each charge that it held. A relaxation stops, often at its first step in the second functional, once it is predicted to gain under 4 meV more in the first or 8 meV in the second, and that gain is counted. One that runs out of steps may have up to 50 meV left. The size correction (after Kumagai and Oba) uses a static permittivity of 18.3 to 18.4 by axis, from our DFT code's perturbation theory with r²SCAN. That functional gives this crystal a direct gap of only 0.24 eV, so the permittivity is a rough one, from a coarse k-mesh that avoids the points of high symmetry.", "Aligned by the mean electrostatic potential, HSE06's valence-band top lies 0.33 eV below r²SCAN+rVV10's, and its conduction-band bottom 0.30 eV above r²SCAN+rVV10's, whose gap is 0.19 eV with the supercell's settings. These values leave out spin–orbit coupling, which narrows the ground state's gap by 0.05 eV. The chemical potentials are bounded by the crystal's competing phases, calculated in our DFT code with r²SCAN+rVV10 at 0 K. Any lower form of its own formula is ignored. These energies put the crystal 35 meV per atom above its competing phases of other formulas, so it is taken as level with them, which narrows the chemical potentials' range or fixes them.", "p-type limit: −0.08 eV, counted from the valence-band top into the gap, and so inside the band. Only with the Fermi level there would interstitial Cd (2+) and the S vacancy (2+) cost nothing. By HSE06's edges that is too near the edge to tell whether p-type doping is hindered. This is with chemical potentials, counted from the elements at 0 K, of −0.48 eV for Hg, −1.57 eV for Cd and 0.00 eV for S, in equilibrium with elemental S, solid CdS from the Materials Project and solid HgS from the Materials Project.", "In that growth, with the Fermi level at the valence-band top, the formation energies, in the order in which the donors would pin it, are 0.17 eV for interstitial Cd (2+), 0.17 eV for the S vacancy (2+), 0.24 eV for Hg on S (2+), 0.31 eV for interstitial Hg (2+), 0.87 eV for Cd on S (4+), 0.99 eV for S on Cd (4+), 0.84 eV for S on Cd (3+, spin 1/2), 1.13 eV for S on Hg (4+), 0.93 eV for S on Hg (3+, spin 1/2), 0.71 eV for S on Hg (2+), 0.75 eV for S on Cd (2+), 1.81 eV for Cd on S (2+), 1.04 eV for S on Cd (+, spin 1/2) and 1.06 eV for S on Hg (+, spin 1/2). Where a defect costs more at a greater charge, by these energies it never takes that charge with the Fermi level in the gap. Interstitial Cd (2+) has 4 S at 2.56 Å and 2 Cd at 3.09 Å.", "n-type limit: −0.78 eV, counted from the conduction-band bottom into the gap, and so inside the band. Only with the Fermi level there would the Cd vacancy (2−) cost nothing. This is with chemical potentials, counted from the elements at 0 K, of 0.00 eV for Hg, −1.09 eV for Cd and −0.48 eV for S, in equilibrium with elemental Hg, solid CdS from the Materials Project and solid HgS from the Materials Project.", "In that growth, with the Fermi level at the conduction-band bottom, the formation energies, in the order in which the acceptors would pin it, are 1.57 eV for the Cd vacancy (2−), 1.60 eV for the Hg vacancy (2−), 2.07 eV for the S vacancy (2−), 5.88 eV for Hg on S (4−), 4.74 eV for Hg on S (3−, spin 1/2), 3.30 eV for Hg on S (2−), 1.78 eV for the S vacancy (−, spin 1/2), 7.28 eV for Cd on S (4−), 3.98 eV for Cd on S (2−), 2.42 eV for the Cd vacancy (−, spin 1/2), 2.48 eV for the Hg vacancy (−, spin 1/2), 2.63 eV for Hg on S (−, spin 1/2), 3.25 eV for interstitial S (−, spin 1/2) and 3.47 eV for Cd on S (−, spin 1/2). Where a defect costs more at a greater charge, by these energies it never takes that charge with the Fermi level in the gap. For interstitial S (2−) there is only a rough estimate from PBEsol, by which it would pin the Fermi level later. Around the Cd vacancy (2−), its 4 nearest S (at first 2.53 Å away) move about 0.3 Å inwards.", "Hg on S (4+) and Hg on S (3+) are left out, since each doesn't hold that charge here, and takes electrons from the valence band or from distant atoms. Cd on S (3−) is left out, since it doesn't hold that charge here, and gives electrons to the conduction band or to distant atoms. Whether a defect holds a charge was tested only in PBEsol or r²SCAN, so a state that is left out might be held with the Fermi level between r²SCAN's band edge and HSE06's. Both limits lie beyond r²SCAN's own band edges, so such a state could pin the Fermi level sooner. A hole or an electron in a wide orbital that is made of a band's own states is taken to move with that band's edge from r²SCAN to HSE06. The formation energies above include that change, which is 0.33 eV for the Hg vacancy (−, spin 1/2), 0.33 eV for the Cd vacancy (−, spin 1/2) and 0.60 eV for Cd on S (4−). Far inside a band, a charge state that wasn't calculated can form first. So may one that the defect doesn't hold at the band's edge. Such a limit can therefore be too hopeful, by up to about 1 eV.", "The remaining notes are on the crystal's structure and ground state.", "In r²SCAN+rVV10, a gap as narrow as this crystal's is often half the real one, or less."]}, "run_times": {"this_property": ["Our DFT code, r²SCAN single point, 2 runs (8 atoms): 7 s (200 k-points) and 10 s (75 k-points) on 4 vCPUs.", "Our DFT code, r²SCAN single point with band energies, 3 runs (8 atoms): from 7 s (147 k-points, bands at 3 k-points) to 22 s (147 k-points, bands at 70 k-points) on 4 vCPUs, summing to 37 s.", "Our DFT code, HSE06 single point (8 atoms, 75 k-points): 35 s on 16 vCPUs (AMD EPYC).", "Our DFT code, HSE06 single point with band energies (8 atoms, 75 k-points, bands at 3 k-points): 58 s on 16 vCPUs (AMD EPYC).", "Our DFT code, r²SCAN DFPT permittivity and Born charges with their ground state (8 atoms, 75 k-points): 9.1 min on 4 vCPUs (AMD EPYC).", "Our DFT code, r²SCAN DFPT Γ-point phonons with their ground state (8 atoms, 75 k-points): 7.1 min on 16 vCPUs (AMD EPYC).", "pydefect, finite-size charge corrections, 77 runs: 2 to 3 s each on 4 vCPUs, summing to 2.8 min.", "Its runs, timed or not, include those on the perfect crystal, and any on an element, but not those behind its hull of competing phases."]}}